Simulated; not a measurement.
{"formula": "YZrFe2Ge2C", "space_group": "Cm", "property": "plasma frequency and Fermi velocity", "method": {"name": "r²SCAN", "program": "The DFT code and BoltzTraP2 26.3.1", "known_error": "In our tests on 28 metals, its plasma frequencies missed the measured ones by 13% in the median and were mostly too high, most of all in the magnets Fe and FeSn, at 1.7 and 2.6 times the measured."}, "notes": ["BoltzTraP2 interpolated the bands from 841 irreducible k-points. The sums over the Fermi surface are at 300 K, without spin–orbit coupling. The plasma frequency is Drude's, unscreened. All electrons are taken to have one mean free path λ, which isn't calculated. Correlations that make electrons heavier are left out.", "These are the figures of the magnetic order that is given, and can change much with that order.", "The remaining notes are on the crystal's structure and ground state.", "r²SCAN puts the magnetic metals Cr, Fe and Co too low in energy beside many of their compounds, so one that has been made can seem unstable, most of all where that element is among its competing phases.", "A non-collinear magnetic order, of which none was calculated, may be lower.", "r²SCAN can give a metal moments that are too large, or that the real one lacks, and can choose the wrong order."], "caution": "The crystal's structure or ground state is in some doubt; see the notes after the results.", "structure": {"cell": {"a": 10.491, "b": 3.712, "c": 6.834, "beta": 124.75}, "sites": [["Y", "2a", 0, 0, 0], ["Zr", "2a", 0.1247, 0, 0.5672], ["Fe", "2a", 0.3623, 0, 0.2076], ["Fe", "2a", 0.766, 0, 0.3656], ["Ge", "2a", 0.4155, 0, 0.6139], ["Ge", "2a", 0.7063, 0, 0.9483], ["C", "2a", 0.5691, 0, 0.3075]], "relaxed_in": "r²SCAN", "starting_structure": "a calculated one from the Open Quantum Materials Database"}, "values": {"plasma_frequency_eV": 2.24, "rms_fermi_velocity_1e5_m_per_s": 3.01, "resistivity_times_mean_free_path_1e-16_ohm_m2": 31.3, "lowest_plasma_frequency_eV": 2.02, "highest_plasma_frequency_eV": 2.38, "resistivity_times_mean_free_path_along_best_axis_1e-16_ohm_m2": 29.5, "resistivity_times_mean_free_path_along_worst_axis_1e-16_ohm_m2": 35.6}, "ground_state": {"method": "r²SCAN", "program": "dft", "energy_above_hull_meV_per_atom": 84, "magnetic_order": "antiferromagnetic"}, "notes_on_the_results": {"notes": ["The plasma frequency is 2.38 eV along b, 2.31 at 5° from the normal to the ab plane and 2.02 at 5° from a, with a root mean square of 2.24. On their own k-mesh, these sums have 0.33 states per eV and atom at the Fermi level.", "The resistivity times λ is 29.5 × 10⁻¹⁶ Ω m² at 8° from the normal to the ab plane, 29.7 along b and 35.6 at 8° from a, with a harmonic mean of 31.3.", "The remaining notes are on the crystal's structure and ground state.", "Against the structure on which the magnetic orders were first compared, the lowest one's relaxation strains the crystal by up to 3.0% and shifts atoms by up to 0.09 Å."]}, "run_times": {"this_property": ["r²SCAN single point with band energies, 6 runs (14 atoms, 480 k-points, spin-polarised): from 71 s (bands at 111 k-points) to 1.9 min (bands at 320 k-points) on 16 vCPUs (AMD EPYC), summing to 10 min.", "BoltzTraP2, band interpolation and Boltzmann transport, 3 runs (14 atoms, 12 bands): from 6 s (111 irreducible k-points) to 8 s (841 irreducible k-points) on 4 vCPUs (AMD EPYC), summing to 20 s.", "Together these used 2.7 vCPU-hours."]}}